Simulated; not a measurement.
{"property": "capture of carriers at a defect's level", "host": "Hf₀.₅Zr₀.₅O₂ in hafnia's polar orthorhombic form, with Hf and Zr in alternate (001) planes", "formula": "HfZrO4", "space_group": "Pc", "defect": "La on a site of Hf next to Ti on a site of Hf", "symbol": "La_Hf–Ti_Hf", "level": "(+2/+1)", "series": ["Capture at the levels of La_Hf–Ti_Hf in Hf₀.₅Zr₀.₅O₂ in hafnia's polar orthorhombic form, with Hf and Zr in alternate (001) planes", "Capture at the (+2/+1) level of La_Hf in Hf₀.₅Zr₀.₅O₂ in hafnia's polar orthorhombic form, with Hf and Zr in alternate (001) planes, alone and with a neighbouring defect", "Capture at the (+2/+1) level of Ti_Hf in Hf₀.₅Zr₀.₅O₂ in hafnia's polar orthorhombic form, with Hf and Zr in alternate (001) planes, alone and with a neighbouring defect"], "method": "Every value is calculated by DFT, and not measured, in our plane-wave PAW DFT code. Each is under its method's name: the screened hybrid HSE06; DD-r²SCAN, which is r²SCAN with a share of 1/ε∞ = 0.205 of unscreened exact exchange; the middle-range hybrid HISS; or plain r²SCAN, whose gap is too narrow. The cell has 144 sites, on r²SCAN's lattice, with one mean-value k-point and smooth cutoffs centred on 510 eV (HSE06 and HISS) and 540 eV (DD-r²SCAN and r²SCAN). Each charge's start came from a search of many sites, shapes and spins in r²SCAN and HSE06, on an earlier build. HSE06 relaxed those starts. To find two states that a downhill path joins, one charge's structure is then given the other charge and relaxed. Each method relaxed both states at those spins, and followed each along the line through the minima, with closed shells kept unpolarised. Lower electronic states were searched for at both minima's structures, and not at the other points. The points take a looser SCF tolerance than the default, which moved a test's energy by under 0.2 meV. Where the carrier leaves its orbital on the defect, the difference of the two curves is extended as a straight line. Levels have Kumagai and Oba's correction (Phys. Rev. B 89, 195205), and count from that method's own band edges. The ions beyond the cell are added, as a second vibration that a point charge displaces, to the relaxation energies, Huang–Rhys factors, light, barriers and cross-sections. Cross-sections follow Alkauskas, Yan and Van de Walle (Phys. Rev. B 90, 075202), on each method's anharmonic curves. All take HSE06's electron–phonon coupling with the bands within 26 meV of the edge, uncorrected for the cell's charge, and a point charge's Sommerfeld factor at HSE06's harmonic mean mass. That analysis is by our own code. There is no spin–orbit coupling, dispersion term, vibrational entropy or narrowing of the gap by vibrations.", "lab_check": {"result": "This kind missed most of the marks that were set before it was compared with measurements. Only its levels passed. The figures are HSE06's, mostly for Si, Ge and GaN, and no gate oxide or silicon nitride was checked.", "levels": "Passed in HSE06 and DD-r²SCAN, and missed in the other two. 55 of 57 were found, and missed by 0.13 eV on average (10% of the gap), and by up to 0.67. DD-r²SCAN's missed by 0.13, HISS's by 0.18 and r²SCAN's by 0.28. Differences within a host missed by 0.14 eV, which is 90% of their mean size, though those over 0.2 eV had the right sign in 93% of pairs. The only three in oxides (Ga₂O₃ and ZnO) were all about 0.4 eV too shallow (34 to 71% of their depth). HSE06's gaps of GaN and AlN are 8% too narrow, and the other hybrids' 5 to 16% too wide. Oxides' gaps may be further off.", "relaxation_energies": "Missed. 20 were too large by 0.17 eV on average (53% of the measured mean), as an offset and not a factor, and the other hybrids' were larger still. In GaN about 0.07 eV of that comes from how the measured ones are defined. Changes within a host were good to 28%, and those over 0.1 eV had the right sign in 96% of pairs. Ten phonon energies were 37% too low, largely as they leave out the ions beyond the cell.", "light": "Missed. All 16 energies were too low, by 0.45 eV on average (17%; DD-r²SCAN's missed by 12% and HISS's by 11%) and by up to 1.3 in ZnO, though changes over 0.2 eV within a host all had the right sign. Ten widths in GaN were within 11% on average, but their order was unreliable.", "cross_sections": "Missed badly. 30 of 44 got a value. The 16 that release under three times their relaxation energy were off by a median factor of 10, and by up to 10⁵. The other 14 were off by a median factor of about 6,000, and by up to 10¹⁰ or more, nearly all too low, as were all 7 at attractive centres.", "barriers": "Missed. The cross-sections' own had a value for only 11, which missed by 0.02 eV on average, or as much as their size. Of the 16 classical barriers on the curves, 8 were under 0.1 eV, and the rest were 0.12 to 2.3 eV. So a high barrier or a small cross-section here doesn't show that the real capture is slow."}, "known_error": "A random sample, of 69 levels of 25 defects, was repeated in HSE06 in a cell about twice as large, at one k-point. In gaps over 2 eV the levels moved by 0.3% of the gap on average, the relaxation energies by 1.5% of their mean and the barriers by 5% of theirs. In narrower gaps those were 1.3%, 7% and 27%, the last mostly in a few cases. Cross-sections typically moved under twofold, but at worst by over 10⁵ (in Ge). By the later, fuller set of those repeats, about one in nine distances between the minima, and one in seven Huang–Rhys factors, moved by 10% or more. Searching 26 crossings in all coordinates changed their barriers by about 20% of their mean, and lowered 5 by over 0.1 eV. In a small cell, VASP's HSE06 repeated 172 sums of the two relaxation energies to 0.3% of their mean in the wider gaps, and to 0.5% in the narrower. In one more it ended in another electronic state, and was 55% higher. A barrier that rests on an extended curve is rough. Searching 61 defects again, with three times the random moves, found a lower state at 7 of their 183 stable charges (4%).", "definitions": "Q is the mass-weighted distance along the straight line from the higher charge's minimum (x = 0) to the lower's (x = 1). A charge's relaxation energy is its energy at the other's structure above its own minimum. Its phonon energy is from the cell's curvature along Q about that minimum, and its Huang–Rhys factor counts the phonons in its relaxation. A barrier on the curves is the least classical energy at which the two states meet, with the carrier at its band's edge. Tunnelling or a crossing off the line can make a real activation energy far lower, and a repulsive centre's field adds to it. Marcus's is (released − λ)²/4λ, for the mean relaxation energy λ, where the two are within twofold. A capture is inverted if it releases more than the final charge's relaxation energy. Light's energies are vertical ones, between the level and that band's edge. They're given where they lie in the gap and both charges keep the carrier on the defect, and don't show that it glows. A width is at half height, for a Gaussian. It takes one vibration along the line for all those in the cell, and so is narrower than they would give wherever soft and stiff ones both take part. A cross-section is for direct capture by many phonons alone, into one final structure, and is the coefficient over √(3kT/m), with the density-of-states mass. It leaves out capture through excited or hydrogen-like states, other vibrations, Auger capture and light, so a real one can be far larger. The carrier is taken to be in its band, though many oxides trap holes by themselves. A host's atom between the sites, with an empty site beside it, has sometimes just swung aside by about 1 Å, with its bonds whole. A small v is a vacancy.", "notes_with_values_in_HSE06_unless_they_name_another_method": ["In this host HSE06 traps a hole with no defect, about 0.35 eV from its band's edge. So a defect binds one only by as much as its level is deeper than that.", "Some of these results are doubtful; see the notes after them."], "band_gap_eV": {"HSE06": 5.62, "DD-r²SCAN": 6.33, "HISS": 6.49, "r²SCAN": 4.47}, "level_above_valence_band_eV": {"HSE06": 0.51, "DD-r²SCAN": 0.9, "HISS": 1.01, "r²SCAN": -0.16}, "distance_between_the_minima_u½Å": {"HSE06": 3.09, "DD-r²SCAN": 3.13, "HISS": 3.25, "r²SCAN": 2.48}, "longest_move_of_an_atom_Å": {"HSE06": 0.27, "DD-r²SCAN": 0.27, "HISS": 0.3, "r²SCAN": 0.17}, "part_of_each_relaxation_energy_from_ions_beyond_the_cell_eV": 0.29, "states": [{"charge": 2, "net_spin_μB": 3, "structure_in_HSE06": "One La lies on a 7-fold site of Hf, with 8 O at 2.29 to 2.96 Å. One Ti lies on a 7-fold site of Hf, with 7 O at 1.86 to 2.22 Å. Those two atoms are 3.87 Å apart.", "relaxation_is_a_rough_one_from_an_extended_curve_in": "HSE06, DD-r²SCAN and r²SCAN", "relaxation_energy_eV": {"HSE06": 1.22, "DD-r²SCAN": 1.36, "HISS": 1.54, "r²SCAN": 0.81}, "phonon_energy_meV": {"HSE06": 32, "DD-r²SCAN": 33, "HISS": 34, "r²SCAN": 29}, "Huang_Rhys_factor": {"HSE06": 33.0, "DD-r²SCAN": 36.0, "HISS": 40.0, "r²SCAN": 22.0}}, {"charge": 1, "net_spin_μB": 2, "structure_in_HSE06": "One La lies on a 7-fold site of Hf, with 8 O at 2.30 to 2.99 Å. One Ti lies on a 7-fold site of Hf, with 7 O at 1.85 to 2.53 Å. Those two atoms are 3.83 Å apart.", "relaxation_energy_eV": {"HSE06": 1.36, "DD-r²SCAN": 1.42, "HISS": 1.53, "r²SCAN": 0.97}, "phonon_energy_meV": {"HSE06": 32, "DD-r²SCAN": 33, "HISS": 34, "r²SCAN": 34}, "Huang_Rhys_factor": {"HSE06": 37.0, "DD-r²SCAN": 38.0, "HISS": 40.0, "r²SCAN": 24.0}}], "electron_capture": {"reaction": "La_Hf–Ti_Hf(+2) + e⁻ → La_Hf–Ti_Hf(+1)", "centre": "attractive", "energy_released_eV": {"HSE06": 5.11, "DD-r²SCAN": 5.43, "HISS": 5.48, "r²SCAN": 4.62}, "barrier_rests_on_an_extended_curve_in": "HSE06, DD-r²SCAN, HISS and r²SCAN", "barrier_on_the_curves_eV": {"HSE06": "over 2.5", "DD-r²SCAN": "over 2.5", "HISS": "over 2.5", "r²SCAN": "over 2.5"}, "Marcus's_barrier_eV": {"HSE06": "over 2.5", "DD-r²SCAN": "over 2.5", "HISS": "over 2.5", "r²SCAN": "over 2.5"}, "emitted_light_eV": {"HSE06": 3.75, "DD-r²SCAN": 4.01, "HISS": 3.96, "r²SCAN": 3.65}, "its_width_at_0_K_eV": {"HSE06": 0.55, "DD-r²SCAN": 0.56, "HISS": 0.57, "r²SCAN": 0.44}, "doubts_on_the_cross_section": "In HSE06 the capture releases over three times its relaxation energy, where one vibration gives far too little, and other routes usually take over. An attractive centre often captures much faster through its hydrogen-like states.", "direct_multiphonon_cross_section_at_300_K_cm²": {"HSE06": "under 1e-24", "DD-r²SCAN": "under 1e-24", "HISS": "under 1e-24", "r²SCAN": "under 1e-24"}, "in_HSE06": {"coupling_eV_per_u½Å": 0.0095, "coupling_taken_at": "La_Hf–Ti_Hf(+2)", "Sommerfeld_factor_at_300_K": 18.0}}, "hole_capture": {"reaction": "La_Hf–Ti_Hf(+1) + h⁺ → La_Hf–Ti_Hf(+2)", "centre": "repulsive", "energy_released_eV": {"HSE06": 0.51, "DD-r²SCAN": 0.9, "HISS": 1.01, "r²SCAN": -0.16}, "barrier_rests_on_an_extended_curve_in": "DD-r²SCAN and r²SCAN", "barrier_on_the_curves_eV": {"DD-r²SCAN": 0.04, "HISS": 0.05}, "Marcus's_barrier_eV": {"HSE06": 0.12, "DD-r²SCAN": 0.04, "HISS": 0.04, "r²SCAN": 0.31}, "absorbed_light_that_frees_the_carrier_eV": {"HSE06": 1.87, "DD-r²SCAN": 2.32, "HISS": 2.54, "r²SCAN": 0.82}, "direct_multiphonon_cross_section_at_300_K_cm²": {"HSE06": 4.9e-18, "DD-r²SCAN": 9.9e-17, "HISS": 6.9e-17, "r²SCAN": 1.2e-21}, "its_range_among_the_hybrids_in_decades": 1.3, "in_HSE06": {"coupling_eV_per_u½Å": 0.033, "coupling_taken_at": "La_Hf–Ti_Hf(+2)", "Sommerfeld_factor_at_300_K": 0.016, "coefficient_at_300_K_cm³_per_s": 3.6e-11, "cross_section_cm²": {"150 K": 2.2e-19, "450 K": 2.2e-17}, "its_activation_energy_near_300_K_eV": 0.11}}, "agreement_between_methods": {"the_level_lies": {"in the gap's lower half": "HSE06, DD-r²SCAN and HISS", "outside the gap": "r²SCAN"}, "the_lower_barrier_on_the_curves_is": {"the hole's": "HSE06, DD-r²SCAN, HISS and r²SCAN"}, "the_electron's_capture_is": {"inverted": "HSE06, DD-r²SCAN, HISS and r²SCAN"}, "the_hole's_capture_is": {"not inverted": "HSE06, DD-r²SCAN, HISS and r²SCAN"}, "range_of_λ_among_the_hybrids_as_percent_of_its_mean": 17}, "atoms_in_HSE06": {"orbital_that_takes_the_carrier": "By Löwdin's projections at x = 0.5 and one k-point, which can make like atoms differ, it has 65% on O7 (mostly p), 9% on O10 (mostly p) and 6% on O13 (mostly p), and 3% on the half of the atoms that is furthest from the defect.", "bonds_and_near_distances_that_change_most_Å_from_+2_to_+1": ["O6–Ti1 2.123 → 2.532", "O7–Ti1 2.224 → 1.967", "Zr2–O7 2.309 → 2.163", "O14–Zr1 2.160 → 2.272", "O2–Ti1 1.924 → 2.018", "Zr1–O7 2.182 → 2.090"], "columns": "atom | place at x = 0, in Å from the defect's middle | move to x = 1, in Å | moments at x = 0 and 1, in μB | Bader charges likewise", "nearest_atoms": ["La1 | -1.34 -1.39 0.05 | 0.00 0.00 -0.01 | 0.07 0.06 | 2.22 2.21", "Ti1 | 1.34 1.39 -0.05 | 0.09 -0.13 0.22 | -0.03 -0.02 | 2.42 2.42", "O1 | 0.81 -0.24 -0.78 | 0.01 0.01 0.03 | 0.36 0.30 | -1.06 -1.11", "O2 | 2.36 2.50 -1.25 | -0.02 -0.06 0.06 | 0.00 0.00 | -1.32 -1.35", "O3 | 0.06 2.13 1.21 | -0.02 -0.01 -0.02 | 0.02 0.00 | -1.33 -1.34", "O4 | 2.59 2.48 1.24 | 0.03 0.04 0.04 | 0.00 0.00 | -1.35 -1.35", "O5 | 2.96 0.17 -0.62 | 0.09 -0.04 -0.04 | 0.59 0.61 | -0.97 -0.96", "O6 | -0.20 2.18 -1.28 | -0.13 0.09 -0.07 | 0.00 0.00 | -1.35 -1.35", "O7 | 1.82 0.14 1.73 | 0.06 0.06 0.04 | 0.78 0.00 | -0.83 -1.31", "O8 | -2.76 -2.62 1.37 | 0.00 0.00 0.00 | 0.01 0.01 | -1.36 -1.36", "O9 | -2.19 0.60 -0.75 | -0.02 -0.01 -0.01 | 0.49 0.49 | -1.04 -1.04", "O10 | -0.59 -0.44 2.09 | -0.10 -0.04 0.02 | 0.08 0.00 | -1.30 -1.34", "O11 | -0.10 -2.91 -1.30 | 0.00 0.00 0.00 | 0.00 0.00 | -1.38 -1.39", "O12 | -0.02 -2.95 1.36 | 0.04 0.05 0.00 | 0.02 0.02 | -1.36 -1.36", "Zr1 | 0.98 -1.65 2.65 | 0.05 0.14 -0.03 | 0.00 0.00 | 2.73 2.74", "Zr2 | 3.69 1.21 2.57 | -0.03 -0.07 -0.02 | 0.01 0.00 | 2.74 2.74", "O13 | 4.41 -0.51 1.80 | 0.10 -0.03 0.00 | 0.06 0.01 | -1.34 -1.36", "O14 | -0.26 -2.93 3.87 | 0.01 0.02 -0.01 | 0.00 0.00 | -1.38 -1.38"]}, "curves_in_HSE06": {"columns": "x | Q in u½Å | the cell's energy in eV above its own minimum, of La_Hf–Ti_Hf(+2) | of La_Hf–Ti_Hf(+1). Brackets mark a point that the curve leaves out, as one charge's electrons are changing their state there or before it, and a dash one that wasn't obtained.", "points": ["-1.22 | -3.78 | 2.665 | –", "-0.95 | -2.96 | 1.449 | –", "-0.67 | -2.06 | 0.637 | –", "-0.36 | -1.10 | 0.166 | (1.412)", "0.00 | 0.00 | 0.000 | 1.076", "0.25 | 0.77 | 0.070 | 0.612", "0.50 | 1.55 | 0.266 | 0.278", "0.75 | 2.32 | 0.555 | 0.072", "1.00 | 3.09 | (0.719) | 0.000", "1.35 | 4.18 | (0.861) | 0.161", "1.67 | 5.17 | (1.305) | 0.631", "1.97 | 6.09 | (2.080) | 1.435", "2.26 | 6.99 | (3.255) | 2.639"]}, "host_crystal": {"primitive_cell_Å": ["0.0000 5.0511 0.0000", "-0.0077 0.0000 5.0781", "5.2654 0.0000 -0.0080"], "supercell_matrix": [[-2, 1, -1], [1, -2, -1], [-1, -2, 1]], "nearest_image_Å": 12.5, "means_over_directions_in_r²SCAN": {"optical_permittivity": 4.88, "static_permittivity": 23.6, "mean_longitudinal_optical_phonon_meV": 83}, "masses_of_one_band_and_valley_in_HSE06": {"electron": {"density_of_states": 1.8, "harmonic_mean": 1.8}, "hole": {"density_of_states": 2.5, "harmonic_mean": 1.7}}}, "notes_on_the_results": {"notes_with_values_in_HSE06_unless_they_name_another_method": ["The search for starts, in HSE06 or r²SCAN, met a state well under its own lowest La_Hf–Ti_Hf(+2), at this charge or another, in which the host had rearranged further or another defect had formed. That state wasn't taken as a start.", "The search for starts, in HSE06 or r²SCAN, met a state well under its own lowest La_Hf–Ti_Hf(+1), at this charge or another, in which the host had rearranged further or another defect had formed. That state wasn't taken as a start.", "In r²SCAN the level lies outside the gap, so one of the two charges would give up its carrier to a band.", "With no defect, this host traps two holes in HSE06 as an O–O bond, and this level is little deeper than that, if at all. "]}, "run_times": ["HSE06 relaxation and search for lower electronic states in our DFT code, 3 runs (144 atoms): 36 to 45 s each on one H100.", "HSE06 in our DFT code: both charges' relaxations, the points of both curves, and the searches for lower electronic states (144 atoms): 302 s on one H100.", "HSE06 relaxation of the perfect supercell, and band edges in the primitive cell, in our DFT code (144 atoms): 24 s on one H200.", "HSE06 electron–phonon couplings with the band edges in our DFT code (144 atoms): 107 s on one H100.", "DD-r²SCAN in our DFT code: both charges' relaxations, the points of both curves, and the searches for lower electronic states (144 atoms): 362 s on one H100.", "DD-r²SCAN relaxation of the perfect supercell, and band edges in the primitive cell, in our DFT code (144 atoms): 24 s on one H200.", "HISS in our DFT code: both charges' relaxations, the points of both curves, and the searches for lower electronic states (144 atoms): 475 s on one H100.", "HISS relaxation of the perfect supercell, and band edges in the primitive cell, in our DFT code (144 atoms): 34 s on one H200.", "r²SCAN in our DFT code: both charges' relaxations, the points of both curves, and the searches for lower electronic states (144 atoms): 1,459 s on 32 vCPUs (AMD EPYC 9755).", "r²SCAN relaxation of the perfect supercell, and band edges in the primitive cell, in our DFT code (144 atoms): 17 s on 32 vCPUs (AMD EPYC)."]}